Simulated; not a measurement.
{"formula": "KGdGeS4", "space_group": "P2_1", "property": "dielectric response", "method": {"name": "r²SCAN+rVV10 finite displacements for the vibrations and the Born charges, by forces and Berry phases, and HSE06 perturbation theory for the electronic permittivity, at 0 K, in its magnetic order", "program": "dft", "known_error": "In our tests of this method on magnetic insulators in which HSE06 gave a value, most of them with a U, the electronic permittivity was typically 5% from the measured one (12 crystals, whose mean errors reached 10%), and the static one typically 7% (15, many measured at room temperature, whose mean errors reached 21%)."}, "notes": ["Perturbation theory here doesn't take r²SCAN with spin, so the electronic permittivity is HSE06's, on the same structure.", "The indices and the reflectance, at normal incidence, hold well below the gap and above the vibrations, and the polarisability is by Clausius and Mossotti's relation. A single permittivity is a mean over directions, and the single index and the reflectance follow from the mean electronic permittivity. The principal indices are listed lowest first, and the birefringence is their spread.", "Tensors have x along a and y in the plane of a and b, and a Born tensor is that of the atom at its site's listed position, with a row for each direction of the field. An element's sites are numbered in the structure's order.", "The listed frequencies are harmonic, at Γ and transverse, with each degenerate set given once. Stability away from Γ wasn't calculated.", "The static permittivity is for a cell that keeps its shape, so it leaves out any part from a piezoelectric strain.", "The remaining notes are on the crystal's structure and ground state.", "The gap in r²SCAN+rVV10 is typically 20 to 30% too narrow, by our tests.", "r²SCAN+rVV10 can choose the wrong magnetic order, or give one to a crystal that really has none."], "caution": "The crystal's structure or ground state is in some doubt; see the notes after the results.", "structure": {"cell": {"a": 6.497, "b": 6.655, "c": 8.528, "beta": 107.82}, "sites": [["K", "2a", 0.2378, 0, 0.437], ["Gd", "2a", 0.2701, 0.0151, 0.9472], ["Ge", "2a", 0.2788, 0.4811, 0.1794], ["S", "2a", 0.0785, 0.4787, 0.3428], ["S", "2a", 0.0707, 0.4206, 0.9252], ["S", "2a", 0.4726, 0.7418, 0.7749], ["S", "2a", 0.4847, 0.7519, 0.2085]], "relaxed_in": "r²SCAN+rVV10", "starting_structure": "a calculated one from the Materials Project"}, "values": {"static_permittivity": 9.36, "electronic_permittivity": 4.43, "ionic_permittivity": 4.94, "refractive_index": 2.1, "principal_refractive_indices": [1.935, 2.158, 2.209], "birefringence": 0.274, "reflectance_below_the_gap": 0.127, "electronic_polarisability_Å3_per_formula_unit": 22.3, "static_permittivity_tensor": [[11.0, 0, -0.07], [0, 10.8, 0], [-0.07, 0, 6.29]], "electronic_permittivity_tensor": [[4.88, 0, -0.06], [0, 4.66, 0], [-0.06, 0, 3.75]], "born_charges_e": [{"site": "K", "mean": 1.34, "tensor": [[1.15, 0.01, -0.01], [-0.01, 1.16, 0], [-0.09, -0.02, 1.73]]}, {"site": "Gd", "mean": 3.4, "tensor": [[4.43, 0.02, -0.2], [0.01, 3.61, -0.09], [0.12, 0.17, 2.17]]}, {"site": "Ge", "mean": 2.35, "tensor": [[2.99, 0.06, 0], [0, 2.5, 0.38], [-0.31, 0.02, 1.56]]}, {"site": "S1", "mean": -1.74, "tensor": [[-2.36, 0.08, 0.11], [0.12, -1.09, 0.04], [0.29, 0.11, -1.75]]}, {"site": "S2", "mean": -1.82, "tensor": [[-2.27, 0.41, -0.18], [0.4, -1.84, -0.37], [-0.14, -0.17, -1.35]]}, {"site": "S3", "mean": -1.75, "tensor": [[-1.95, 0.08, 0.05], [-0.04, -2.11, 0.21], [0.05, 0.07, -1.2]]}, {"site": "S4", "mean": -1.79, "tensor": [[-1.99, 0.04, 0.23], [-0.08, -2.24, 0.31], [0.09, 0.19, -1.14]]}], "infrared_active_frequencies_cm-1": [72, 74, 76, 79, 80, 82, 85, 94, 105, 106, 120, 121, 126, 132, 137, 140, 142, 150, 155, 171, 186, 193, 197, 208, 216, 231, 234, 245, 247, 263, 276, 379, 381, 383, 386, 405, 410, 423, 424], "permittivity_that_each_adds": [0.13, 0.05, 0.04, 0.14, 0.03, 0.0, 0.01, 0.99, 0.02, 0.02, 0.02, 0.07, 0.02, 0.0, 0.56, 0.87, 0.0, 0.0, 0.1, 0.04, 0.03, 0.24, 0.23, 0.07, 0.02, 0.13, 0.48, 0.19, 0.01, 0.0, 0.04, 0.08, 0.02, 0.07, 0.0, 0.02, 0.07, 0.14, 0.0], "other_optical_frequencies_cm-1": [], "highest_polar_longitudinal_frequency_cm-1": 447}, "ground_state": {"method": "r²SCAN+rVV10", "program": "dft", "energy_above_hull_meV_per_atom": 0, "magnetic_order": "antiferromagnetic", "kind_of_order_is_decided_in_this_method": false}, "notes_on_the_results": {"notes": ["Of the 4.94 that the ions add to the mean permittivity, 0.99 comes from the vibration at 94 cm⁻¹ (kinetic energy 46% S, 28% Gd and 17% Ge), 0.87 from that at 140 cm⁻¹ (47% Gd, 27% S and 25% Ge) and 0.56 from that at 137 cm⁻¹ (76% K and 13% S). The lowest vibration that adds 0.1 or more is at 72 cm⁻¹ (79% K and 12% Gd), and adds 0.13. The polar vibrations' mean frequency, weighted by what each adds and taken over inverse squares, is 127 cm⁻¹.", "The lowest optical vibration's kinetic energy is 79% K and 12% Gd, and the highest one's 65% S and 34% Ge.", "For comparison, the crystal was relaxed again and calculated wholly in PBEsol, without dispersion forces. Its volume there is 0.1% smaller. Its gap on the k-mesh is then 1.75 eV. That gives a mean electronic permittivity of 5.21 and a static one of 11.0, with the lowest vibration at 61 cm⁻¹. That relaxation, and any run in PBEsol with phonons or Berry phases, count in this record's times, but not in its values.", "The remaining notes are on the crystal's structure and ground state.", "The magnetic order is undecided, since the lowest states are too close to rank with confidence.", "The gap depends on the order: in r²SCAN+rVV10 and on the same k-points, another state, with a net moment of 7.0 μB per formula unit, has a gap that is 0.08 eV narrower."]}, "run_times": {"this_property": ["r²SCAN+rVV10 finite-difference Γ-point phonons with their ground state (14 atoms, 48 k-points, spin-polarised): 12 min on 16 vCPUs (AMD EPYC).", "r²SCAN+rVV10 single point with Berry-phase polarisation, 43 runs (14 atoms, 100 k-points, spin-polarised): 21 to 36 s each on 16 vCPUs (AMD EPYC), summing to 21 min.", "HSE06 single point (14 atoms, 18 k-points, spin-polarised): 39 s on 16 vCPUs (AMD EPYC).", "HSE06 DFPT permittivity and Born charges with their ground state (14 atoms, 18 k-points, further k-points of its own for the field's response, spin-polarised): 25 min on 32 vCPUs (AMD EPYC).", "PBEsol single point (14 atoms, 24 k-points, spin-polarised): 18 s on 4 vCPUs (AMD EPYC).", "PBEsol single point (14 atoms, 120 k-points, spin-polarised): 19 s on 16 vCPUs (AMD EPYC).", "PBEsol relaxation (14 atoms, 24 k-points, spin-polarised, 7 steps): 14 s on 16 vCPUs (AMD EPYC).", "PBEsol single point with band energies, 2 runs (14 atoms, 120 k-points, spin-polarised): 26 s (bands at 37 k-points) and 40 s (bands at 114 k-points) on 16 vCPUs (AMD EPYC).", "PBEsol DFPT Γ-point phonons, permittivity and Born charges with their ground state (14 atoms, 48 k-points, further k-points of its own for the field's response, spin-polarised): 2.6 min on 16 vCPUs (AMD EPYC).", "Together these used 24 vCPU-hours."]}}